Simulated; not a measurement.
{"formula": "La2ScTiS6", "space_group": "P2_1/c", "property": "dielectric response", "method": {"name": "r²SCAN finite displacements for the vibrations and the Born charges, by forces and Berry phases, and HSE06 perturbation theory for the electronic permittivity, at 0 K, in its magnetic order and averaged over that order's domains", "program": "dft", "known_error": "In our tests of this method on magnetic insulators in which HSE06 gave a value, most of them with a U, the electronic permittivity was typically 5% from the measured one (12 crystals, whose mean errors reached 10%), and the static one typically 7% (15, many measured at room temperature, whose mean errors reached 21%)."}, "notes": ["Perturbation theory here doesn't take r²SCAN with spin, so the electronic permittivity is HSE06's, on the same structure.", "The indices and the reflectance, at normal incidence, hold well below the gap and above the vibrations, and the polarisability is by Clausius and Mossotti's relation. A single permittivity is a mean over directions, and the single index and the reflectance follow from the mean electronic permittivity. The principal indices are listed lowest first, and the birefringence is their spread.", "Tensors have x along a and y in the plane of a and b, and a Born tensor is that of the atom at its site's listed position, with a row for each direction of the field. An element's sites are numbered in the structure's order.", "The listed frequencies are harmonic, at Γ and transverse, with each degenerate set given once. Stability away from Γ wasn't calculated.", "The remaining notes are on the crystal's structure and ground state.", "r²SCAN can choose the wrong magnetic order, or give one to a crystal that really has none."], "caution": "Some of these results are doubtful; see the notes after them.", "values": {"static_permittivity": 21.7, "electronic_permittivity": 7.15, "ionic_permittivity": 14.6, "refractive_index": 2.67, "principal_refractive_indices": [2.626, 2.691, 2.702], "birefringence": 0.076, "reflectance_below_the_gap": 0.208, "electronic_polarisability_Å3_per_formula_unit": 35.6, "static_permittivity_tensor": [[21.4, 0, 0.9], [0, 21.0, 0], [0.9, 0, 22.7]], "electronic_permittivity_tensor": [[6.9, 0, 0], [0, 7.24, 0], [0, 0, 7.3]], "born_charges_e": [{"site": "La", "mean": 4.32, "tensor": [[4.28, -0.33, -0.18], [-0.12, 4.43, 0.16], [-0.05, 0.26, 4.24]]}, {"site": "Sc", "mean": 4.61, "tensor": [[4.26, -0.57, 0.63], [0.42, 4.93, 0.03], [-0.38, 0.23, 4.65]]}, {"site": "Ti", "mean": 3.75, "tensor": [[3.01, 0.16, 0.26], [0.35, 3.52, -0.36], [0.87, -0.26, 4.71]]}, {"site": "S1", "mean": -2.94, "tensor": [[-2.51, -0.44, -0.14], [-0.62, -2.15, 0.16], [-0.13, 0.07, -4.16]]}, {"site": "S2", "mean": -2.78, "tensor": [[-2.69, 0.86, -0.3], [0.67, -3.25, 0.08], [-0.17, -0.02, -2.39]]}, {"site": "S3", "mean": -2.78, "tensor": [[-2.72, -0.53, 0.17], [-0.68, -3.25, 0.24], [0.11, 0.25, -2.36]]}], "infrared_active_frequencies_cm-1": [61, 83, 87, 107, 109, 113, 119, 131, 138, 152, 161, 166, 175, 187, 190, 199, 200, 209, 211, 219, 232, 243, 247, 264, 267, 281, 285, 289, 290, 297, 309, 312, 315], "permittivity_that_each_adds": [0.02, 0.01, 0.48, 0.38, 0.01, 0.83, 1.27, 0.0, 0.01, 1.0, 0.01, 0.52, 1.18, 0.39, 1.64, 0.1, 0.7, 0.71, 0.42, 1.95, 0.5, 0.12, 0.18, 0.06, 0.06, 0.01, 0.0, 0.43, 0.49, 0.2, 0.01, 0.0, 0.91], "other_optical_frequencies_cm-1": [72, 77, 85, 95, 98, 118, 158, 160, 172, 173, 182, 190, 196, 213, 242, 246, 256, 263, 267, 276, 276, 327, 349, 359], "highest_polar_longitudinal_frequency_cm-1": 407}, "structure": {"cell": {"a": 6.5, "b": 7.187, "c": 11.424, "beta": 123.85}, "sites": [["La", "4e", 0.2871, 0.0949, 0.7505], ["Sc", "2a", 0, 0, 0], ["Ti", "2d", 0.5, 0, 0.5], ["S", "4e", 0.1439, 0.0267, 0.2559], ["S", "4e", 0.2388, 0.6881, 0.0541], ["S", "4e", 0.3749, 0.1925, 0.0544]], "relaxed_in": "r²SCAN", "starting_structure": "a calculated one from the Alexandria database"}, "ground_state": {"method": "r²SCAN", "program": "dft", "energy_above_hull_meV_per_atom": 12, "magnetic_order": "antiferromagnetic", "kind_of_order_is_decided_in_this_method": false}, "notes_on_the_results": {"notes": ["Of the 14.6 that the ions add to the mean permittivity, 1.95 comes from the vibration at 219 cm⁻¹ (kinetic energy 61% S and 25% Ti), 1.64 from that at 190 cm⁻¹ (58% S, 21% Ti and 20% Sc) and 1.27 from that at 119 cm⁻¹ (45% S, 22% La, 17% Ti and 16% Sc). The lowest vibration that adds 0.1 or more is at 87 cm⁻¹ (65% La and 25% S), and adds 0.48. The polar vibrations' mean frequency, weighted by what each adds and taken over inverse squares, is 165 cm⁻¹.", "The lowest optical vibration's kinetic energy is 68% La and 22% S, and the highest one's 100% S.", "Where the gap without exact exchange is narrow or closed, as it is here, HSE06's electronic permittivity can be far off.", "The structure's symmetry forbids piezoelectricity.", "For comparison, the crystal was relaxed again and calculated wholly in PBEsol, with a U of 4 eV on Ti. Its volume there is 2.6% smaller. Its gap on the k-mesh is then 1.59 eV. That gives a mean electronic permittivity of 8.57 and a static one of 21.2, with the lowest vibration at 62 cm⁻¹. That relaxation, and any run in PBEsol with phonons or Berry phases, count in this record's times, but not in its values.", "The remaining notes are on the crystal's structure and ground state.", "The magnetic order is undecided, since the lowest states are too close to rank with confidence.", "The gap depends on the order: in r²SCAN and on the same k-points, another state, with a net moment of 1.0 μB per formula unit, has a gap that is 0.23 eV narrower.", "Without a U, the gap in r²SCAN of a compound with moments on an open d shell can be several times too narrow."]}, "run_times": {"this_property": ["r²SCAN finite-difference Γ-point phonons with their ground state (40 atoms, 48 k-points, spin-polarised): 5.9 h on 16 vCPUs (Intel Xeon).", "r²SCAN single point with Berry-phase polarisation, 61 runs (40 atoms, 96 k-points, spin-polarised): 3.0 to 13 min each on 16 vCPUs, summing to 7.5 h.", "HSE06 single point (40 atoms, 12 k-points, spin-polarised): 13 min on 16 vCPUs (Intel Xeon).", "HSE06 DFPT permittivity and Born charges with their ground state (40 atoms, 12 k-points, further k-points of its own for the field's response, spin-polarised): 61 min on 32 vCPUs (Intel Xeon).", "PBEsol+U single point, 3 runs (40 atoms, spin-polarised): from 35 s (12 k-points) to 1.7 min (48 k-points) on 16 vCPUs (Intel Xeon), summing to 2.9 min.", "PBEsol+U search for the lowest filling of the orbitals (40 atoms, 4 k-points, spin-polarised, light settings): 5.5 min on 4 vCPUs (Intel Xeon).", "PBEsol+U relaxation (40 atoms, 12 k-points, spin-polarised, 5 steps): 75 s on 16 vCPUs (Intel Xeon).", "PBEsol+U single point with band energies, 2 runs (40 atoms, 48 k-points, spin-polarised): 2.8 min (bands at 101 k-points) and 3.1 min (bands at 34 k-points) on 16 vCPUs (Intel Xeon).", "PBEsol+U DFPT Γ-point phonons, permittivity and Born charges with their ground state (40 atoms, 24 k-points, spin-polarised): 4.1 h on 32 vCPUs (Intel Xeon).", "Together these used 383 vCPU-hours."]}}